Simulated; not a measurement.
{"formula": "PdAu2Bi", "space_group": "Pmmn", "property": "plasma frequency and Fermi velocity", "method": {"name": "r²SCAN", "program": "The DFT code and BoltzTraP2 26.3.1", "known_error": "In our tests on 28 metals, its plasma frequencies missed the measured ones by 13% in the median and were mostly too high, most of all in the magnets Fe and FeSn, at 1.7 and 2.6 times the measured."}, "notes": ["BoltzTraP2 interpolated the bands from 1432 irreducible k-points. The sums over the Fermi surface are at 300 K, without spin–orbit coupling. The plasma frequency is Drude's, unscreened. All electrons are taken to have one mean free path λ, which isn't calculated. Correlations that make electrons heavier are left out."], "structure": {"origin_choice": 2, "cell": {"a": 4.562, "b": 5.69, "c": 6.102}, "sites": [["Pd", "2a", 0.25, 0.25, 0.2219], ["Au", "4e", 0.25, 0.0018, 0.636], ["Bi", "2b", 0.25, 0.75, 0.0926]], "relaxed_in": "r²SCAN", "starting_structure": "a calculated one from the Alexandria database"}, "values": {"plasma_frequency_eV": 4.72, "rms_fermi_velocity_1e5_m_per_s": 7.52, "resistivity_times_mean_free_path_1e-16_ohm_m2": 17.2, "lowest_plasma_frequency_eV": 4.05, "highest_plasma_frequency_eV": 5.3, "resistivity_times_mean_free_path_along_best_axis_1e-16_ohm_m2": 14.3, "resistivity_times_mean_free_path_along_worst_axis_1e-16_ohm_m2": 22.2}, "ground_state": {"method": "r²SCAN", "program": "dft", "energy_above_hull_meV_per_atom": 61, "magnetic_order": "none"}, "notes_on_the_results": {"notes": ["The plasma frequency is 5.30 eV along a, 4.74 along c and 4.05 along b, with a root mean square of 4.72. On their own k-mesh, these sums have 0.30 states per eV and atom at the Fermi level.", "The resistivity times λ is 14.3 × 10⁻¹⁶ Ω m² along a, 16.7 along c and 22.2 along b, with a harmonic mean of 17.2."]}, "run_times": {"this_property": ["r²SCAN single point with band energies (8 atoms, 280 k-points, bands at 96 k-points): 21 s on 4 vCPUs (AMD EPYC).", "r²SCAN single point with band energies, 7 runs (8 atoms, 280 k-points): from 9 s (bands at 230 k-points) to 16 s (bands at 716 k-points) on 16 vCPUs (AMD EPYC), summing to 97 s.", "BoltzTraP2, band interpolation and Boltzmann transport, 4 runs (8 atoms, 5 bands): from 7 s (96 irreducible k-points) to 14 s (1,432 irreducible k-points) on 4 vCPUs (Intel Xeon), summing to 37 s.", "Together these used 30 vCPU-minutes."]}}